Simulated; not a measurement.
{"formula": "Ag2Mn3(P2O7)2", "space_group": "P-1", "property": "infrared spectrum", "method": {"name": "r²SCAN+U (U = 1.7 eV on Mn), from the harmonic vibrations at Γ and the Born charges, with those charges from Berry phases, and with the electronic permittivity in HSE06", "program": "dft", "known_error": "In our tests of r²SCAN on 200 measured infrared and Raman lines of 41 crystals, half of the frequencies were within 1.6% and nine in ten within 7%, soft ones worst, but no intensity was compared with a measurement; none of those tests was on a magnet."}, "notes": ["In our tests HSE06's electronic permittivity was 5% below the measured one in MnO, and 7 to 25% below PBEsol+U's in four oxides.", "By symmetry, the optical modes are 69Ag, seen in Raman spectra alone; and 66Au, seen in infrared spectra alone.", "Only a few kinds of bond are examined in naming a mode's motion, so it may also stretch others.", "The lines are at their harmonic, transverse frequencies. Stability away from Γ wasn't calculated. Intensities are areas, averaged over directions and for a mole of the formula as it's written. A relative one has the largest as 100, and is null where symmetry forbids the line. Only the main shares of the kinetic energy are given.", "The remaining notes are on the crystal's structure and ground state.", "In our tests on oxides of divalent Mn or Ni, the gap in r²SCAN with a U was mostly too narrow, by up to 1.8 eV.", "r²SCAN+U can choose the wrong magnetic order, or give one to a crystal that really has none."], "caution": "Some of these results are doubtful; see the notes after them.", "structure": {"cell": {"a": 5.401, "b": 6.603, "c": 16.377, "alpha": 80.62, "beta": 81.73, "gamma": 72.74}, "sites": [["Ag", "2i", 0.082, 0.2785, 0.3711], ["Ag", "2i", 0.3876, 0.7396, 0.5227], ["Mn", "2i", 0.2404, 0.0326, 0.1633], ["Mn", "2i", 0.3344, 0.7105, 0.9253], ["Mn", "2i", 0.4833, 0.3736, 0.6937], ["P", "2i", 0.0874, 0.237, 0.583], ["P", "2i", 0.1257, 0.557, 0.1801], ["P", "2i", 0.222, 0.2178, 0.9603], ["P", "2i", 0.3319, 0.9056, 0.7195], ["O", "2i", 0.0188, 0.6762, 0.0938], ["O", "2i", 0.0788, 0.1585, 0.044], ["O", "2i", 0.1096, 0.0532, 0.6626], ["O", "2i", 0.0959, 0.472, 0.7566], ["O", "2i", 0.1741, 0.8578, 0.801], ["O", "2i", 0.1902, 0.1235, 0.5061], ["O", "2i", 0.2026, 0.6492, 0.4108], ["O", "2i", 0.2558, 0.3784, 0.5937], ["O", "2i", 0.2746, 0.6996, 0.2038], ["O", "2i", 0.3107, 0.3445, 0.1581], ["O", "2i", 0.368, 0.3803, 0.964], ["O", "2i", 0.3936, 0.0244, 0.9202], ["O", "2i", 0.4658, 0.7115, 0.6735], ["O", "2i", 0.4772, 0.9684, 0.2742]], "relaxed_in": "r²SCAN+U (U = 1.7 eV on Mn)", "starting_structure": "a measured one from the Crystallography Open Database"}, "values": {"infrared_active_lines": 66, "strongest_line_cm-1": 1054, "its_intensity_km_per_mol": 2004, "total_intensity_km_per_mol": 16216, "highest_polar_longitudinal_frequency_cm-1": 1215, "lines": [{"frequency_cm-1": 41, "symmetry": "Ag", "relative_intensity": null, "raman_active": true, "kinetic_energy": "Ag 52%, O 22%"}, {"frequency_cm-1": 47, "symmetry": "Ag", "relative_intensity": null, "raman_active": true, "kinetic_energy": "Ag 61%, O 28%"}, {"frequency_cm-1": 47, "symmetry": "Au", "relative_intensity": 0, "raman_active": false, "kinetic_energy": "Ag 45%, O 29%"}, {"frequency_cm-1": 54, "symmetry": "Au", "relative_intensity": 0, "raman_active": false, "kinetic_energy": "Ag 81%, O 15%"}, {"frequency_cm-1": 55, "symmetry": "Ag", "relative_intensity": null, "raman_active": true, "kinetic_energy": "Ag 65%, O 20%"}, {"frequency_cm-1": 62, "symmetry": "Au", "relative_intensity": 0, "raman_active": false, "kinetic_energy": "Ag 58%, O 19%, Mn 16%"}, {"frequency_cm-1": 63, "symmetry": "Ag", "relative_intensity": null, "raman_active": true, "kinetic_energy": "Ag 54%, O 22%"}, {"frequency_cm-1": 71, "symmetry": "Ag", "relative_intensity": null, "raman_active": true, "kinetic_energy": "Ag 90%"}, {"frequency_cm-1": 75, "symmetry": "Au", "relative_intensity": 0, "raman_active": false, "kinetic_energy": "Ag 44%, O 40%"}, {"frequency_cm-1": 77, "symmetry": "Ag", "relative_intensity": null, "raman_active": true, "kinetic_energy": "Ag 61%, O 17%"}, {"frequency_cm-1": 86, "symmetry": "Au", "relative_intensity": 1, "raman_active": false, "kinetic_energy": "Ag 63%, O 25%"}, {"frequency_cm-1": 89, "symmetry": "Au", "relative_intensity": 0, "raman_active": false, "kinetic_energy": "Ag 55%, O 34%"}, {"frequency_cm-1": 89, "symmetry": "Ag", "relative_intensity": null, "raman_active": true, "kinetic_energy": "O 51%, Ag 24%"}, {"frequency_cm-1": 93, "symmetry": "Ag", "relative_intensity": null, "raman_active": true, "kinetic_energy": "Mn 41%, Ag 36%, O 20%"}, {"frequency_cm-1": 97, "symmetry": "Ag", "relative_intensity": null, "raman_active": true, "kinetic_energy": "Ag 41%, O 33%, Mn 19%"}, {"frequency_cm-1": 98, "symmetry": "Au", "relative_intensity": 2, "raman_active": false, "kinetic_energy": "Mn 37%, O 32%, Ag 18%"}, {"frequency_cm-1": 101, "symmetry": "Au", "relative_intensity": 0, "raman_active": false, "kinetic_energy": "Ag 50%, O 24%, Mn 22%"}, {"frequency_cm-1": 109, "symmetry": "Ag", "relative_intensity": null, "raman_active": true, "kinetic_energy": "Mn 37%, O 31%, Ag 26%"}, {"frequency_cm-1": 112, "symmetry": "Ag", "relative_intensity": null, "raman_active": true, "kinetic_energy": "O 35%, Ag 28%, Mn 28%"}, {"frequency_cm-1": 113, "symmetry": "Au", "relative_intensity": 2, "raman_active": false, "kinetic_energy": "Mn 43%, O 32%, Ag 15%"}, {"frequency_cm-1": 119, "symmetry": "Au", "relative_intensity": 1, "raman_active": false, "kinetic_energy": "O 54%, Mn 21%"}, {"frequency_cm-1": 121, "symmetry": "Ag", "relative_intensity": null, "raman_active": true, "kinetic_energy": "O 52%, Mn 24%"}, {"frequency_cm-1": 125, "symmetry": "Au", "relative_intensity": 2, "raman_active": false, "kinetic_energy": "O 50%, Mn 43%"}, {"frequency_cm-1": 127, "symmetry": "Ag", "relative_intensity": null, "raman_active": true, "kinetic_energy": "O 44%, Mn 36%"}, {"frequency_cm-1": 130, "symmetry": "Au", "relative_intensity": 1, "raman_active": false, "kinetic_energy": "O 39%, Mn 25%, Ag 23%"}, {"frequency_cm-1": 133, "symmetry": "Ag", "relative_intensity": null, "raman_active": true, "kinetic_energy": "O 51%, Mn 35%"}, {"frequency_cm-1": 142, "symmetry": "Ag", "relative_intensity": null, "raman_active": true, "kinetic_energy": "O 50%, Mn 28%"}, {"frequency_cm-1": 145, "symmetry": "Au", "relative_intensity": 1, "raman_active": false, "kinetic_energy": "O 62%, Mn 22%"}, {"frequency_cm-1": 150, "symmetry": "Au", "relative_intensity": 5, "raman_active": false, "kinetic_energy": "O 47%, Mn 44%"}, {"frequency_cm-1": 151, "symmetry": "Ag", "relative_intensity": null, "raman_active": true, "kinetic_energy": "Mn 46%, O 39%"}, {"frequency_cm-1": 153, "symmetry": "Au", "relative_intensity": 2, "raman_active": false, "kinetic_energy": "O 49%, Mn 25%, P 16%"}, {"frequency_cm-1": 158, "symmetry": "Ag", "relative_intensity": null, "raman_active": true, "kinetic_energy": "O 55%, Mn 25%, P 16%"}, {"frequency_cm-1": 164, "symmetry": "Ag", "relative_intensity": null, "raman_active": true, "kinetic_energy": "O 53%, Mn 32%"}, {"frequency_cm-1": 165, "symmetry": "Ag", "relative_intensity": null, "raman_active": true, "kinetic_energy": "O 48%, Mn 41%"}, {"frequency_cm-1": 165, "symmetry": "Au", "relative_intensity": 2, "raman_active": false, "kinetic_energy": "O 67%, Mn 25%"}, {"frequency_cm-1": 169, "symmetry": "Au", "relative_intensity": 5, "raman_active": false, "kinetic_energy": "O 65%, P 15%"}, {"frequency_cm-1": 172, "symmetry": "Au", "relative_intensity": 2, "raman_active": false, "kinetic_energy": "O 55%, Mn 32%"}, {"frequency_cm-1": 177, "symmetry": "Ag", "relative_intensity": null, "raman_active": true, "kinetic_energy": "O 58%, Mn 27%"}, {"frequency_cm-1": 184, "symmetry": "Ag", "relative_intensity": null, "raman_active": true, "kinetic_energy": "O 65%, Mn 29%"}, {"frequency_cm-1": 185, "symmetry": "Au", "relative_intensity": 8, "raman_active": false, "kinetic_energy": "O 53%, Mn 32%"}, {"frequency_cm-1": 187, "symmetry": "Ag", "relative_intensity": null, "raman_active": true, "kinetic_energy": "O 49%, Mn 36%"}, {"frequency_cm-1": 194, "symmetry": "Au", "relative_intensity": 3, "raman_active": false, "kinetic_energy": "O 59%, Mn 36%"}, {"frequency_cm-1": 194, "symmetry": "Ag", "relative_intensity": null, "raman_active": true, "kinetic_energy": "O 73%, Mn 22%"}, {"frequency_cm-1": 198, "symmetry": "Ag", "relative_intensity": null, "raman_active": true, "kinetic_energy": "O 45%, Mn 40%"}, {"frequency_cm-1": 199, "symmetry": "Au", "relative_intensity": 2, "raman_active": false, "kinetic_energy": "O 55%, Mn 35%"}, {"frequency_cm-1": 207, "symmetry": "Au", "relative_intensity": 6, "raman_active": false, "kinetic_energy": "O 59%, Mn 33%"}, {"frequency_cm-1": 209, "symmetry": "Au", "relative_intensity": 10, "raman_active": false, "kinetic_energy": "O 53%, Mn 36%"}, {"frequency_cm-1": 211, "symmetry": "Ag", "relative_intensity": null, "raman_active": true, "kinetic_energy": "O 63%, Mn 25%"}, {"frequency_cm-1": 218, "symmetry": "Ag", "relative_intensity": null, "raman_active": true, "kinetic_energy": "O 58%, Mn 26%"}, {"frequency_cm-1": 223, "symmetry": "Au", "relative_intensity": 24, "raman_active": false, "kinetic_energy": "Mn 47%, O 46%"}, {"frequency_cm-1": 229, "symmetry": "Au", "relative_intensity": 0, "raman_active": false, "kinetic_energy": "O 53%, Mn 33%"}, {"frequency_cm-1": 233, "symmetry": "Ag", "relative_intensity": null, "raman_active": true, "kinetic_energy": "O 65%, P 17%, Mn 16%"}, {"frequency_cm-1": 238, "symmetry": "Ag", "relative_intensity": null, "raman_active": true, "kinetic_energy": "O 51%, Mn 36%", "motion": "stretches Mn–O"}, {"frequency_cm-1": 245, "symmetry": "Au", "relative_intensity": 0, "raman_active": false, "kinetic_energy": "O 68%, Mn 20%"}, {"frequency_cm-1": 252, "symmetry": "Ag", "relative_intensity": null, "raman_active": true, "kinetic_energy": "O 55%, Mn 28%, P 16%"}, {"frequency_cm-1": 257, "symmetry": "Au", "relative_intensity": 12, "raman_active": false, "kinetic_energy": "O 48%, Mn 41%", "motion": "stretches Mn–O"}, {"frequency_cm-1": 261, "symmetry": "Ag", "relative_intensity": null, "raman_active": true, "kinetic_energy": "O 49%, Mn 43%", "motion": "stretches Mn–O"}, {"frequency_cm-1": 274, "symmetry": "Ag", "relative_intensity": null, "raman_active": true, "kinetic_energy": "O 57%, Mn 30%", "motion": "stretches Mn–O"}, {"frequency_cm-1": 277, "symmetry": "Au", "relative_intensity": 11, "raman_active": false, "kinetic_energy": "O 60%, Mn 30%", "motion": "stretches Mn–O"}, {"frequency_cm-1": 285, "symmetry": "Au", "relative_intensity": 13, "raman_active": false, "kinetic_energy": "O 51%, Mn 38%", "motion": "stretches Mn–O"}, {"frequency_cm-1": 291, "symmetry": "Ag", "relative_intensity": null, "raman_active": true, "kinetic_energy": "O 63%, Mn 23%", "motion": "stretches Mn–O"}, {"frequency_cm-1": 298, "symmetry": "Au", "relative_intensity": 0, "raman_active": false, "kinetic_energy": "O 64%, Mn 22%", "motion": "stretches Mn–O"}, {"frequency_cm-1": 310, "symmetry": "Ag", "relative_intensity": null, "raman_active": true, "kinetic_energy": "O 63%, Mn 22%, P 15%", "motion": "stretches Mn–O"}, {"frequency_cm-1": 326, "symmetry": "Au", "relative_intensity": 0, "raman_active": false, "kinetic_energy": "O 91%", "motion": "bends P₂O₇ groups"}, {"frequency_cm-1": 327, "symmetry": "Ag", "relative_intensity": null, "raman_active": true, "kinetic_energy": "O 92%", "motion": "bends P₂O₇ groups"}, {"frequency_cm-1": 340, "symmetry": "Au", "relative_intensity": 0, "raman_active": false, "kinetic_energy": "O 89%", "motion": "bends P₂O₇ groups"}, {"frequency_cm-1": 344, "symmetry": "Ag", "relative_intensity": null, "raman_active": true, "kinetic_energy": "O 90%", "motion": "bends P₂O₇ groups"}, {"frequency_cm-1": 347, "symmetry": "Ag", "relative_intensity": null, "raman_active": true, "kinetic_energy": "O 92%", "motion": "bends P₂O₇ groups"}, {"frequency_cm-1": 351, "symmetry": "Au", "relative_intensity": 0, "raman_active": false, "kinetic_energy": "O 91%", "motion": "bends P₂O₇ groups"}, {"frequency_cm-1": 362, "symmetry": "Ag", "relative_intensity": null, "raman_active": true, "kinetic_energy": "O 92%", "motion": "bends P₂O₇ groups"}, {"frequency_cm-1": 373, "symmetry": "Au", "relative_intensity": 0, "raman_active": false, "kinetic_energy": "O 90%", "motion": "bends P₂O₇ groups"}, {"frequency_cm-1": 388, "symmetry": "Ag", "relative_intensity": null, "raman_active": true, "kinetic_energy": "O 92%", "motion": "bends P₂O₇ groups"}, {"frequency_cm-1": 393, "symmetry": "Au", "relative_intensity": 0, "raman_active": false, "kinetic_energy": "O 89%", "motion": "bends P₂O₇ groups"}, {"frequency_cm-1": 402, "symmetry": "Au", "relative_intensity": 2, "raman_active": false, "kinetic_energy": "O 86%", "motion": "bends P₂O₇ groups"}, {"frequency_cm-1": 410, "symmetry": "Ag", "relative_intensity": null, "raman_active": true, "kinetic_energy": "O 92%", "motion": "bends P₂O₇ groups"}, {"frequency_cm-1": 416, "symmetry": "Ag", "relative_intensity": null, "raman_active": true, "kinetic_energy": "O 94%", "motion": "bends P₂O₇ groups"}, {"frequency_cm-1": 416, "symmetry": "Au", "relative_intensity": 2, "raman_active": false, "kinetic_energy": "O 93%", "motion": "bends P₂O₇ groups"}, {"frequency_cm-1": 421, "symmetry": "Ag", "relative_intensity": null, "raman_active": true, "kinetic_energy": "O 89%", "motion": "bends P₂O₇ groups"}, {"frequency_cm-1": 426, "symmetry": "Au", "relative_intensity": 2, "raman_active": false, "kinetic_energy": "O 96%", "motion": "bends P₂O₇ groups"}, {"frequency_cm-1": 454, "symmetry": "Ag", "relative_intensity": null, "raman_active": true, "kinetic_energy": "O 95%", "motion": "bends P₂O₇ groups"}, {"frequency_cm-1": 459, "symmetry": "Au", "relative_intensity": 1, "raman_active": false, "kinetic_energy": "O 90%", "motion": "bends P₂O₇ groups"}, {"frequency_cm-1": 466, "symmetry": "Ag", "relative_intensity": null, "raman_active": true, "kinetic_energy": "O 92%", "motion": "bends P₂O₇ groups"}, {"frequency_cm-1": 480, "symmetry": "Au", "relative_intensity": 4, "raman_active": false, "kinetic_energy": "O 88%", "motion": "bends P₂O₇ groups"}, {"frequency_cm-1": 492, "symmetry": "Ag", "relative_intensity": null, "raman_active": true, "kinetic_energy": "O 73%, P 26%", "motion": "bends P₂O₇ groups"}, {"frequency_cm-1": 494, "symmetry": "Au", "relative_intensity": 5, "raman_active": false, "kinetic_energy": "O 75%, P 24%", "motion": "bends P₂O₇ groups"}, {"frequency_cm-1": 508, "symmetry": "Au", "relative_intensity": 9, "raman_active": false, "kinetic_energy": "O 72%, P 26%", "motion": "bends P₂O₇ groups"}, {"frequency_cm-1": 511, "symmetry": "Ag", "relative_intensity": null, "raman_active": true, "kinetic_energy": "O 69%, P 29%", "motion": "bends P₂O₇ groups"}, {"frequency_cm-1": 514, "symmetry": "Au", "relative_intensity": 55, "raman_active": false, "kinetic_energy": "O 63%, P 36%", "motion": "bends P₂O₇ groups"}, {"frequency_cm-1": 514, "symmetry": "Ag", "relative_intensity": null, "raman_active": true, "kinetic_energy": "O 72%, P 27%", "motion": "bends P₂O₇ groups"}, {"frequency_cm-1": 518, "symmetry": "Au", "relative_intensity": 2, "raman_active": false, "kinetic_energy": "O 74%, P 25%", "motion": "bends P₂O₇ groups"}, {"frequency_cm-1": 532, "symmetry": "Au", "relative_intensity": 28, "raman_active": false, "kinetic_energy": "O 73%, P 26%", "motion": "bends P₂O₇ groups"}, {"frequency_cm-1": 536, "symmetry": "Ag", "relative_intensity": null, "raman_active": true, "kinetic_energy": "O 73%, P 26%", "motion": "bends P₂O₇ groups"}, {"frequency_cm-1": 540, "symmetry": "Ag", "relative_intensity": null, "raman_active": true, "kinetic_energy": "O 76%, P 23%", "motion": "bends P₂O₇ groups"}, {"frequency_cm-1": 543, "symmetry": "Au", "relative_intensity": 0, "raman_active": false, "kinetic_energy": "O 78%, P 21%", "motion": "bends P₂O₇ groups"}, {"frequency_cm-1": 550, "symmetry": "Ag", "relative_intensity": null, "raman_active": true, "kinetic_energy": "O 75%, P 24%", "motion": "bends P₂O₇ groups"}, {"frequency_cm-1": 554, "symmetry": "Au", "relative_intensity": 7, "raman_active": false, "kinetic_energy": "O 76%, P 22%", "motion": "bends P₂O₇ groups"}, {"frequency_cm-1": 561, "symmetry": "Ag", "relative_intensity": null, "raman_active": true, "kinetic_energy": "O 71%, P 27%", "motion": "bends P₂O₇ groups"}, {"frequency_cm-1": 564, "symmetry": "Au", "relative_intensity": 7, "raman_active": false, "kinetic_energy": "O 67%, P 31%", "motion": "bends P₂O₇ groups"}, {"frequency_cm-1": 570, "symmetry": "Au", "relative_intensity": 8, "raman_active": false, "kinetic_energy": "O 78%, P 22%", "motion": "bends P₂O₇ groups"}, {"frequency_cm-1": 570, "symmetry": "Ag", "relative_intensity": null, "raman_active": true, "kinetic_energy": "O 72%, P 27%", "motion": "bends P₂O₇ groups"}, {"frequency_cm-1": 580, "symmetry": "Ag", "relative_intensity": null, "raman_active": true, "kinetic_energy": "O 76%, P 23%", "motion": "bends P₂O₇ groups"}, {"frequency_cm-1": 580, "symmetry": "Au", "relative_intensity": 0, "raman_active": false, "kinetic_energy": "O 78%, P 21%", "motion": "bends P₂O₇ groups"}, {"frequency_cm-1": 583, "symmetry": "Ag", "relative_intensity": null, "raman_active": true, "kinetic_energy": "O 74%, P 24%", "motion": "bends P₂O₇ groups"}, {"frequency_cm-1": 697, "symmetry": "Au", "relative_intensity": 6, "raman_active": false, "kinetic_energy": "P 54%, O 46%", "motion": "stretches P–O symmetrically"}, {"frequency_cm-1": 700, "symmetry": "Ag", "relative_intensity": null, "raman_active": true, "kinetic_energy": "P 55%, O 45%", "motion": "stretches P–O symmetrically"}, {"frequency_cm-1": 703, "symmetry": "Au", "relative_intensity": 5, "raman_active": false, "kinetic_energy": "P 60%, O 40%", "motion": "stretches P–O symmetrically"}, {"frequency_cm-1": 710, "symmetry": "Ag", "relative_intensity": null, "raman_active": true, "kinetic_energy": "P 58%, O 42%", "motion": "stretches P–O symmetrically"}, {"frequency_cm-1": 907, "symmetry": "Au", "relative_intensity": 85, "raman_active": false, "kinetic_energy": "O 82%, P 18%", "motion": "stretches P–O"}, {"frequency_cm-1": 920, "symmetry": "Ag", "relative_intensity": null, "raman_active": true, "kinetic_energy": "O 81%, P 19%", "motion": "stretches P–O"}, {"frequency_cm-1": 944, "symmetry": "Ag", "relative_intensity": null, "raman_active": true, "kinetic_energy": "O 83%, P 17%", "motion": "stretches P–O"}, {"frequency_cm-1": 949, "symmetry": "Au", "relative_intensity": 35, "raman_active": false, "kinetic_energy": "O 84%, P 16%", "motion": "stretches P–O"}, {"frequency_cm-1": 999, "symmetry": "Au", "relative_intensity": 14, "raman_active": false, "kinetic_energy": "O 97%", "motion": "stretches P–O"}, {"frequency_cm-1": 1002, "symmetry": "Ag", "relative_intensity": null, "raman_active": true, "kinetic_energy": "O 95%", "motion": "stretches P–O"}, {"frequency_cm-1": 1011, "symmetry": "Ag", "relative_intensity": null, "raman_active": true, "kinetic_energy": "O 81%, P 19%", "motion": "stretches P–O symmetrically"}, {"frequency_cm-1": 1012, "symmetry": "Au", "relative_intensity": 7, "raman_active": false, "kinetic_energy": "O 81%, P 19%", "motion": "stretches P–O symmetrically"}, {"frequency_cm-1": 1029, "symmetry": "Au", "relative_intensity": 6, "raman_active": false, "kinetic_energy": "O 77%, P 23%", "motion": "stretches P–O"}, {"frequency_cm-1": 1031, "symmetry": "Ag", "relative_intensity": null, "raman_active": true, "kinetic_energy": "O 78%, P 22%", "motion": "stretches P–O"}, {"frequency_cm-1": 1052, "symmetry": "Ag", "relative_intensity": null, "raman_active": true, "kinetic_energy": "O 58%, P 42%", "motion": "stretches P–O antisymmetrically"}, {"frequency_cm-1": 1054, "symmetry": "Au", "relative_intensity": 100, "raman_active": false, "kinetic_energy": "O 65%, P 35%", "motion": "stretches P–O antisymmetrically"}, {"frequency_cm-1": 1055, "symmetry": "Au", "relative_intensity": 58, "raman_active": false, "kinetic_energy": "O 65%, P 35%", "motion": "stretches P–O antisymmetrically"}, {"frequency_cm-1": 1062, "symmetry": "Ag", "relative_intensity": null, "raman_active": true, "kinetic_energy": "O 75%, P 25%", "motion": "stretches P–O antisymmetrically"}, {"frequency_cm-1": 1064, "symmetry": "Au", "relative_intensity": 16, "raman_active": false, "kinetic_energy": "O 74%, P 26%", "motion": "stretches P–O antisymmetrically"}, {"frequency_cm-1": 1064, "symmetry": "Ag", "relative_intensity": null, "raman_active": true, "kinetic_energy": "O 69%, P 31%", "motion": "stretches P–O antisymmetrically"}, {"frequency_cm-1": 1071, "symmetry": "Ag", "relative_intensity": null, "raman_active": true, "kinetic_energy": "O 57%, P 42%", "motion": "stretches P–O antisymmetrically"}, {"frequency_cm-1": 1074, "symmetry": "Au", "relative_intensity": 33, "raman_active": false, "kinetic_energy": "O 63%, P 37%", "motion": "stretches P–O antisymmetrically"}, {"frequency_cm-1": 1081, "symmetry": "Au", "relative_intensity": 65, "raman_active": false, "kinetic_energy": "O 57%, P 43%", "motion": "stretches P–O antisymmetrically"}, {"frequency_cm-1": 1084, "symmetry": "Ag", "relative_intensity": null, "raman_active": true, "kinetic_energy": "O 66%, P 34%", "motion": "stretches P–O antisymmetrically"}, {"frequency_cm-1": 1089, "symmetry": "Au", "relative_intensity": 64, "raman_active": false, "kinetic_energy": "O 57%, P 43%", "motion": "stretches P–O antisymmetrically"}, {"frequency_cm-1": 1101, "symmetry": "Ag", "relative_intensity": null, "raman_active": true, "kinetic_energy": "O 56%, P 44%", "motion": "stretches P–O antisymmetrically"}, {"frequency_cm-1": 1107, "symmetry": "Ag", "relative_intensity": null, "raman_active": true, "kinetic_energy": "O 58%, P 42%", "motion": "stretches P–O antisymmetrically"}, {"frequency_cm-1": 1114, "symmetry": "Au", "relative_intensity": 5, "raman_active": false, "kinetic_energy": "O 58%, P 42%", "motion": "stretches P–O antisymmetrically"}, {"frequency_cm-1": 1119, "symmetry": "Ag", "relative_intensity": null, "raman_active": true, "kinetic_energy": "O 57%, P 43%", "motion": "stretches P–O antisymmetrically"}, {"frequency_cm-1": 1145, "symmetry": "Au", "relative_intensity": 42, "raman_active": false, "kinetic_energy": "O 59%, P 41%", "motion": "stretches P–O antisymmetrically"}, {"frequency_cm-1": 1166, "symmetry": "Au", "relative_intensity": 12, "raman_active": false, "kinetic_energy": "O 59%, P 41%", "motion": "stretches P–O antisymmetrically"}, {"frequency_cm-1": 1183, "symmetry": "Ag", "relative_intensity": null, "raman_active": true, "kinetic_energy": "O 59%, P 41%", "motion": "stretches P–O antisymmetrically"}]}, "ground_state": {"method": "r²SCAN+U", "program": "dft", "energy_above_hull_meV_per_atom": 0, "magnetic_order": "antiferromagnetic"}, "notes_on_the_results": {"notes": ["The second strongest line, at 907 cm⁻¹, is 85% as strong as the strongest, so a small error could make them change places.", "The Born charges, as means over directions and each element's atoms, are 1.37 for Ag, 2.54 for Mn, 3.74 for P and −1.81 for O. A line's dipole needn't follow from the mean Born charges, since their principal values run from −3.94 to −1.00 for O."]}, "run_times": {"this_property": ["r²SCAN+U finite-difference Γ-point phonons with their ground state (92 atoms, 16 k-points, spin-polarised): 2.9 h on 16 vCPUs (Intel Xeon).", "r²SCAN+U single point with Berry-phase polarisation, 139 runs (92 atoms, 24 k-points, spin-polarised): 47 s to 6.0 min each on 16 vCPUs, summing to 6.0 h.", "HSE06 single point (92 atoms, 6 k-points, spin-polarised): 5.5 min on 16 vCPUs (Intel Xeon).", "HSE06 DFPT permittivity and Born charges with their ground state (92 atoms, 6 k-points, further k-points of its own for the field's response, spin-polarised): 77 min on 32 vCPUs (Intel Xeon).", "Together these used 185 vCPU-hours."]}}